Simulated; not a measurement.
{"formula": "La2MgTiO6", "space_group": "R-3", "property": "band gap under pressure", "method": {"name": "r²SCAN, from cells of slightly less and more volume with the shape and atoms relaxed, at 0 K", "program": "dft", "known_error": "In our tests of r²SCAN on nine mostly stiff crystals without moments, the gap's dE/d ln V was on average 1.0 eV from the measured one and its dE/dP 7 meV per GPa, though a soft crystal's error per GPa can be many times that."}, "notes": ["The remaining notes are on the crystal's structure and ground state.", "In a wide-gap oxide of Ti, V, Nb, Ta, Mo or W, the gap in r²SCAN is typically 0 to 15% below the measured edge of absorption, by our tests."], "caution": "Some of these results are doubtful; see the notes after them.", "structure": {"cell": {"a": 5.591, "c": 13.459}, "sites": [["La", "6c", 0, 0, 0.2499], ["Mg", "3a", 0, 0, 0], ["Ti", "3b", 0, 0, 0.5], ["O", "18f", 0.0101, 0.4348, 0.2487]], "relaxed_in": "r²SCAN", "starting_structure": "a calculated one from the Open Quantum Materials Database"}, "values": {"gap_slope_with_pressure_meV_per_GPa": 8.8, "gap_slope_with_log_volume_eV": -1.45, "least_direct_gap_slope_with_log_volume_eV": -1.41, "hydrostatic_bulk_modulus_GPa": 164}, "ground_state": {"method": "r²SCAN", "program": "dft", "energy_above_hull_meV_per_atom": 6, "band_gap_eV": 3.7, "magnetic_order": "none"}, "notes_on_the_results": {"notes": ["With 2% less and more volume (steps of 0.02 in ln V), and the shape and atoms relaxed, the pressure changes by +3.43 and −3.13 GPa, which is a bulk modulus of 164 GPa. Each 1% of volume changes a by 0.31% and c by 0.38%.", "The r²SCAN gap changes by +29 meV when squeezed and by −29 meV when stretched, so dE/d ln V is −1.45 eV and dE/dP is 8.8 meV per GPa.", "The least direct gap changes by +28 meV when squeezed and by −29 meV when stretched, so its dE/d ln V is −1.41 eV and its dE/dP is 8.6 meV per GPa.", "Its elastic constants didn't settle whether the structure is mechanically stable, and these results are for it with its symmetry kept.", "The remaining notes are on the crystal's structure and ground state.", "The crystal lies 6 meV per atom above another structure of this formula, a measured one (COD 1521493) in space group P2_1/c."]}, "run_times": {"this_property": ["r²SCAN relaxation in a fixed cell, 5 runs (10 atoms, 7×7×7 k-mesh): from 7 s (1 step) to 10 s (4 steps) on 16 vCPUs (AMD EPYC), summing to 41 s.", "r²SCAN single point with band energies, 3 runs (10 atoms, bands at 47 k-points): from 9 s (80 k-points) to 9 s (4×4×4 k-mesh) on 4 vCPUs (AMD EPYC), summing to 27 s.", "Together these used 13 vCPU-minutes."]}}